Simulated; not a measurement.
{"series": "Reduction of M(III) with only water's ligands, at a net charge of −1, to M(II), with no proton", "what_changes": "the element M", "about": "These values are gathered from the members' own records, and the series may have further members that aren't given here. A pair of members is compared in the methods that have both. The methods disagree on it if two put it in opposite orders, each by more than any stated margin, and it's otherwise too close to tell if one is within that margin. Signs are counted likewise. A percentage is null where the mean size is within the margin. Agreement between methods doesn't show that they're right.", "quantities": [{"quantity": "standard potential against the hydrogen electrode, in V, with 12 outer waters", "methods_and_checks": ["Single points in def2-TZVPD and SMD water, with any CCSD(T) in a local approximation (DLPNO) and near its basis limit, on B3LYP-D4's structures and vibrations of the lowest forms that a learned potential proposed, at 25 °C. Any CCSD(T) has ωB97M-V's outer waters. All methods share their arrangements, which scatter by about 6 kJ/mol a solute, so small differences between members may be chance. Against 76 potentials that were measured, or follow from measured constants, ωB97M-V's values with 12 outer waters were 0.20 V off on average (34% of their mean size), with a mean error of +0.12. The other methods' average misses were: PBE0-D3(BJ) 0.19, r²SCAN-D4 0.31, CCSD(T) 0.08 (on 12). Between like-charged cases that differ only in the ion or the ligand, the 104 changes were off by 35% of their measured mean size, and 96% of the 83 of 0.2 V or more had the right sign. Within one oxidation state, the 46 changes were off by 14% of their measured mean size, and 100% of the 35 of 0.2 V or more had the right sign. The check of ωB97M-V, whose marks were 0.3 V, 50% and 85%, was passed."], "members": [{"member": "Mn", "note": "[Mn(OH)₄(H₂O)₂]⁻ + e⁻ ⇌ [Mn(OH)₄]²⁻ + 2 H₂O. Its record lists a doubt.", "ωB97M-V": -0.31, "PBE0-D3(BJ)": -0.13, "r²SCAN-D4": -0.74}, {"member": "Fe", "note": "[Fe(OH)₄]⁻ + e⁻ ⇌ [Fe(OH)₄]²⁻.", "ωB97M-V": -0.38, "PBE0-D3(BJ)": -0.46, "r²SCAN-D4": -0.95}, {"member": "Co", "note": "[Co(OH)₄(H₂O)₂]⁻ + e⁻ ⇌ [Co(OH)₄]²⁻ + 2 H₂O.", "ωB97M-V": 0.64, "PBE0-D3(BJ)": 1.05, "r²SCAN-D4": 0.02}, {"member": "Cu", "note": "[Cu(OH)₄]⁻ + e⁻ ⇌ [Cu(OH)₄]²⁻.", "ωB97M-V": 1.34, "PBE0-D3(BJ)": 1.25, "r²SCAN-D4": 0.67}], "agreement": {"margin": 0.05, "all methods": {"on_each_member's_sign": {"agree": 3, "disagree": 0, "too_close_to_tell": 1}, "on_each_pair's_order": {"agree": 6, "disagree": 0}}, "PBE0-D3(BJ) against ωB97M-V": {"on_each_member's_sign": {"agree": 4, "disagree": 0}, "on_each_pair's_order": {"agree": 6, "disagree": 0}, "mean_difference": 0.105, "mean_absolute_difference_as_percent_of_the_mean_size": 28.5, "mean_absolute_difference_in_changes_between_members_as_percent_of_their_mean_size": 28.8}, "r²SCAN-D4 against ωB97M-V": {"on_each_member's_sign": {"agree": 3, "disagree": 0, "too_close_to_tell": 1}, "on_each_pair's_order": {"agree": 6, "disagree": 0}, "mean_difference": -0.573, "mean_absolute_difference_as_percent_of_the_mean_size": 85.8, "mean_absolute_difference_in_changes_between_members_as_percent_of_their_mean_size": 12.6}}}, {"quantity": "standard potential against the hydrogen electrode, in V, with no outer waters", "methods_and_checks": ["Single points in def2-TZVPD and SMD water, with any CCSD(T) in a local approximation (DLPNO) and near its basis limit, on B3LYP-D4's structures and vibrations of the lowest forms that a learned potential proposed, at 25 °C. Each species' form was chosen by ωB97M-V, allowing for outer waters, and so needn't be its lowest without them, or in another method. Against 76 potentials that were measured, or follow from measured constants, ωB97M-V's values with no outer waters were 0.47 V off on average (83% of their mean size), with a mean error of +0.43. The other methods' average misses were: PBE0-D3(BJ) 0.36, r²SCAN-D4 0.27, LC-ωPBE-D3(BJ) 0.44, CCSD(T) 0.29 (on 12). Between like-charged cases that differ only in the ion or the ligand, the 104 changes were off by 29% of their measured mean size, and 99% of the 83 of 0.2 V or more had the right sign. Within one oxidation state, the 46 changes were off by 18% of their measured mean size, and 100% of the 35 of 0.2 V or more had the right sign. The check of ωB97M-V, whose marks were 0.3 V, 50% and 85%, was missed."], "members": [{"member": "Mn", "note": "[Mn(OH)₄(H₂O)₂]⁻ + e⁻ ⇌ [Mn(OH)₄]²⁻ + 2 H₂O. Its record lists a doubt.", "ωB97M-V": -0.38, "PBE0-D3(BJ)": -0.62, "r²SCAN-D4": -1.17, "LC-ωPBE-D3(BJ)": -0.53}, {"member": "Fe", "note": "[Fe(OH)₄]⁻ + e⁻ ⇌ [Fe(OH)₄]²⁻.", "ωB97M-V": -0.85, "PBE0-D3(BJ)": -1.19, "r²SCAN-D4": -1.65, "LC-ωPBE-D3(BJ)": -0.93}, {"member": "Co", "note": "[Co(OH)₄(H₂O)₂]⁻ + e⁻ ⇌ [Co(OH)₄]²⁻ + 2 H₂O.", "ωB97M-V": 0.8, "PBE0-D3(BJ)": 0.87, "r²SCAN-D4": -0.1, "LC-ωPBE-D3(BJ)": 0.77}, {"member": "Cu", "note": "[Cu(OH)₄]⁻ + e⁻ ⇌ [Cu(OH)₄]²⁻.", "ωB97M-V": 0.75, "PBE0-D3(BJ)": 0.39, "r²SCAN-D4": -0.17, "LC-ωPBE-D3(BJ)": 0.49}], "agreement": {"margin": 0.05, "all methods": {"on_each_member's_sign": {"agree": 2, "disagree": 2}, "on_each_pair's_order": {"agree": 5, "disagree": 0, "too_close_to_tell": 1}}, "PBE0-D3(BJ) against ωB97M-V": {"on_each_member's_sign": {"agree": 4, "disagree": 0}, "on_each_pair's_order": {"agree": 5, "disagree": 0, "too_close_to_tell": 1}, "mean_difference": -0.217, "mean_absolute_difference_as_percent_of_the_mean_size": 36.3, "mean_absolute_difference_in_changes_between_members_as_percent_of_their_mean_size": 22.9}, "r²SCAN-D4 against ωB97M-V": {"on_each_member's_sign": {"agree": 2, "disagree": 2}, "on_each_pair's_order": {"agree": 5, "disagree": 0, "too_close_to_tell": 1}, "mean_difference": -0.853, "mean_absolute_difference_as_percent_of_the_mean_size": 122.7, "mean_absolute_difference_in_changes_between_members_as_percent_of_their_mean_size": 8.1}, "LC-ωPBE-D3(BJ) against ωB97M-V": {"on_each_member's_sign": {"agree": 4, "disagree": 0}, "on_each_pair's_order": {"agree": 5, "disagree": 0, "too_close_to_tell": 1}, "mean_difference": -0.13, "mean_absolute_difference_as_percent_of_the_mean_size": 18.7, "mean_absolute_difference_in_changes_between_members_as_percent_of_their_mean_size": 12.5}}}]}